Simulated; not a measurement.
{"formula": "GdSbSe", "space_group": "P4/nmm", "property": "plasma frequency and Fermi velocity", "method": {"name": "r²SCAN+rVV10", "program": "The DFT code and BoltzTraP2 26.3.1", "known_error": "In our tests on 28 metals, its plasma frequencies missed the measured ones by 13% in the median and were mostly too high, most of all in the magnets Fe and FeSn, at 1.7 and 2.6 times the measured."}, "notes": ["These are the figures of the magnetic order that is given, and can change much with that order."], "caution": "Some of these results are doubtful; see the notes after them.", "values": {"plasma_frequency_eV": null, "rms_fermi_velocity_1e5_m_per_s": null, "resistivity_times_mean_free_path_1e-16_ohm_m2": null}, "structure": {"origin_choice": 2, "cell": {"a": 4.146, "c": 8.9}, "sites": [["Gd", "2c", 0.25, 0.25, 0.2966], ["Sb", "2a", 0.75, 0.25, 0], ["Se", "2c", 0.25, 0.25, 0.6268]], "relaxed_in": "r²SCAN+rVV10", "starting_structure": "a calculated one from the Alexandria database"}, "ground_state": {"method": "r²SCAN+rVV10", "program": "dft", "energy_above_hull_meV_per_atom": 0, "magnetic_order": "antiferromagnetic"}, "notes_on_the_results": {"notes": ["The sums over the Fermi surface are at 300 K, without spin–orbit coupling. The plasma frequency is Drude's, unscreened. All electrons are taken to have one mean free path λ, which isn't calculated. Correlations that make electrons heavier are left out. The figures below failed a check, so they are only a guide, and aren't given as values.", "The plasma frequency is 4.15 eV in the ab plane and 0.43 along c, with a root mean square of 3.40. The root-mean-square velocity is 9.79 × 10⁵ m/s. On their own k-mesh, these sums have 0.12 states per eV and atom at the Fermi level.", "The resistivity times λ is 31.9 × 10⁻¹⁶ Ω m² in the ab plane and 1500 along c, with a harmonic mean of 47.3. A product of over 999 isn't given as a value, since it is only rough, and the k-mesh's noise can make it far too low.", "With under 0.02 states per eV and atom at the Fermi level the sums are unsure, since the k-meshes may miss or misjudge such small pockets of carriers.", "These figures aren't settled: between the two densest k-meshes that were used, the lowest, the middle and the highest plasma frequency differ by 0.02, 0.45 and 0.48 eV, and their root mean square by 11%.", "These figures fail our check of the slopes at some points, where the interpolated ones are about 32% too shallow.", "The remaining notes are on the crystal's structure and ground state.", "r²SCAN+rVV10 can choose the wrong magnetic order in a metal."]}, "run_times": {"this_property": ["r²SCAN+rVV10 single point with band energies, 28 runs (12 atoms, 192 k-points, spin-polarised): from 47 s (bands at 189 k-points) to 4.0 min (bands at 802 k-points) on 16 vCPUs (Intel Xeon), summing to 51 min.", "BoltzTraP2, band interpolation and Boltzmann transport, 4 runs (12 atoms, 10 bands): from 5 s (189 irreducible k-points) to 13 s (1,397 irreducible k-points) on 4 vCPUs (Intel Xeon), summing to 31 s.", "BoltzTraP2, band interpolation and Boltzmann transport, 2 runs (12 atoms, 10 bands): 34 s (3,729 irreducible k-points) and 9.4 min (10,418 irreducible k-points) on 32 vCPUs (AMD EPYC).", "Together these used 19 vCPU-hours."]}}